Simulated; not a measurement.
{"formula": "Na2NiCoF8", "space_group": "Cmmm", "property": "refractive index and optical absorption", "method": {"name": "r²SCAN+U by independent particles, moved to HSE06's gap, without excitons, local fields, phonons or spin–orbit coupling", "program": "dft", "known_error": "We have no test on magnets, and in our tests on 54 other crystals with direct gaps over 1.2 eV, it missed the refractive index measured below the gap by 3% on average."}, "notes": ["The onsets share the error of HSE06's gap. In our tests on 44 magnetic insulators of 3d metals, HSE06 missed the measured gap, mostly an edge of absorption, by 0.7 eV on average, and was usually too wide.", "The remaining notes are on the crystal's structure and ground state.", "In our tests on five chlorides and bromides, the gap in r²SCAN with a U was up to 1.5 eV too narrow. We have tested no fluoride, whose gap may be several eV too narrow.", "r²SCAN+U can choose the wrong magnetic order, or give one to a crystal that really has none."], "caution": "Some of these results are doubtful; see the notes after them.", "structure": {"cell": {"a": 6.783, "b": 7.053, "c": 6.151}, "sites": [["Na", "4k", 0, 0, 0.247], ["Ni", "2b", 0.5, 0, 0], ["Co", "2c", 0.5, 0, 0.5], ["F", "4g", 0.2393, 0, 0], ["F", "4h", 0.2325, 0, 0.5], ["F", "8n", 0, 0.3241, 0.2454]], "relaxed_in": "r²SCAN+U (U = 2.4 eV on Ni and 2.3 eV on Co)", "starting_structure": "a calculated one from the Alexandria database"}, "values": {"refractive_index_at_long_wavelengths": 1.55, "electronic_permittivity": 2.41, "refractive_index_at_589_nm": 1.58, "refractive_index_at_589_nm_by_polarisation": {"along a": 1.67, "along b": 1.48, "along c": 1.59}, "birefringence_at_long_wavelengths": 0.175, "birefringence_at_589_nm": 0.195, "abbe_number": 24, "onset_of_direct_absorption_at_1_per_μm_eV": 3.7, "onset_above_band_gap_eV": 0.14, "onset_of_direct_absorption_at_10_per_μm_eV": 4.28, "direct_absorption_at_589_nm_per_μm": 0, "efficiency_of_an_ideal_solar_cell_0.5_μm_thick_by_direct_absorption_percent": 0.4}, "ground_state": {"method": "r²SCAN+U", "program": "dft", "energy_above_hull_meV_per_atom": 27, "magnetic_order": "antiferromagnetic", "kind_of_order_is_decided_in_this_method": false}, "notes_on_the_results": {"notes": ["Every transition is moved up by 1.79 eV, which makes the least direct gap 3.57 eV, as in HSE06. That is also its band gap, to within 0.02 eV.", "The transition across r²SCAN+U's least direct gap is forbidden or nearly so: its Kane energy 2|p|²/m is under 0.01 eV. The first transition at that point whose mean Kane energy is 1 eV or more lies 2.45 eV higher.", "Some polarisation reaches 1 per μm at 3.68 eV, but from 3.87 to 4.12 eV none does, and only at 4.53 eV do they all. By axis, it is first reached at 3.69 eV along a, 3.70 eV along b and 3.76 eV along c. In between, the strongest absorption falls back to 0.27 per μm, at 3.94 eV.", "Up to 11 eV, the mean ε₂, smoothed by 0.1 eV, has 5 peaks, of which the lowest in energy and the most prominent are 1.1 at 4.4 eV, 2.7 at 6.1 eV, 2.3 at 6.7 eV and 3.2 at 7.9 eV.", "The shift exceeds the gap that it corrects, so the strength of the absorption near the edge is uncertain. Where that absorption is strong, the index is uncertain too, even at long wavelengths. In a magnet one shift for all transitions is crude, and those within an ion's own shell, which colour many such crystals, are missing. Its magnetic order, with its orbitals, has less symmetry than the given structure, and so adds to any difference between polarisations. Domains, or warmth, would average that part out.", "The order of its spins splits polarisations that the given structure makes alike, so the spread of the onsets is unsure, and the birefringence may owe something to that order.", "A weaker band lies below the main absorption, and the onset at 1 per μm may be either's.", "The remaining notes are on the crystal's structure and ground state.", "The magnetic order is undecided, since the lowest states are too close to rank with confidence.", "The gap depends on the order: in r²SCAN+U and on the same k-points, another state, with a net moment of 3.0 μB per formula unit, has a gap that is 0.13 eV narrower."]}, "run_times": {"this_property": ["HSE06 single point with band energies (24 atoms, 30 k-points, bands at 6 k-points, spin-polarised): 49 s on 16 vCPUs (AMD EPYC).", "r²SCAN+U single point with independent-particle optics (24 atoms, 128 k-points, 196 bands, k·p interpolation between the k-points, spin-polarised): 67 s on 16 vCPUs (AMD EPYC).", "r²SCAN+U single point with independent-particle optics (24 atoms, 128 k-points, 1 k-point for the optics, 54 empty bands, spin-polarised): 27 s on 16 vCPUs (AMD EPYC).", "Together these used 38 vCPU-minutes."]}}